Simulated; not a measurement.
{"formula": "PrAu2Si2", "space_group": "I4/mmm", "property": "relaxed structure and formation energy", "method": {"name": "r²SCAN", "program": "our DFT code", "known_error": "On compounds of trivalent lanthanides with 4f in the core in our tests, it missed measured volumes by 1.5% and five formation enthalpies by 0.1 eV per atom on average. Its competing phases and elements may have used one too. Put on one zero, their energies agreed within 0.13 meV per atom in nine of ten, but about one magnetic run in fifty ended in another state."}, "notes": ["A learned potential took the relaxation's first steps, and DFT finished it. No distortion of lower symmetry was looked for, except any that an order of spins or orbitals brings, so the crystal may be unstable against one.", "The values with spin–orbit coupling rest on a further run, with no atom moved. All the others leave it out. The coupling's change in the states at the Fermi level is from a coarse mesh of k-points, which in our tests left it up to 0.06 per eV per atom off.", "The hull is built from a list of measured and predicted phases of these elements, in the same method. Most of those were relaxed by a learned potential and then loosely by DFT, which in a few left the potential's cell as it was.", "The states at the Fermi level are averaged over about 0.1 eV.", "The formation energy is relative to double hcp Pr, fcc Au and diamond Si.", "Our list of phases has no other structure of this formula, so none was compared.", "Pr is calculated as trivalent, with its 4f electrons held in the core, so their moment and levels are left out. Its PAW file is pslibrary's, regenerated with an added f projector that was set by agreement with VASP.", "Holding 4f in the core leaves false steps in formation energy from one lanthanide to the next. The energy above the hull mostly cancels these steps. A frozen 4f shell overstates the lanthanides' contraction. In our r²SCAN tests against measured cells, insulators' volumes were typically 2% too large with Pr or Nd and 1 to 2% too small with Dy to Tm, against 0.5% too large with Y, La or Lu.", "Its values with spin–orbit coupling are our DFT code's without it, plus the changes that VASP finds in r²SCAN, since our DFT code can't add it with our PAW files that hold 4f electrons in the core."], "structure": {"cell": {"a": 4.329, "c": 10.248}, "sites": [["Pr", "2a", 0, 0, 0], ["Au", "4d", 0, 0.5, 0.25], ["Si", "4e", 0, 0, 0.3853]], "relaxed_in": "r²SCAN", "before_relaxation": {"source": "a measured one from the Crystallography Open Database", "space_group": "I4/mmm", "cell": {"a": 4.303, "c": 10.19}, "sites": [["Pr", "2a", 0, 0, 0], ["Au", "4d", 0, 0.5, 0.25], ["Si", "4e", 0, 0, 0.39]]}}, "values": {"formation_energy_eV_per_atom": -0.66, "energy_above_hull_meV_per_atom": 0, "band_gap_eV": 0.0, "states_at_fermi_level_per_eV_per_atom": 0.24, "unenhanced_sommerfeld_coefficient_mJ_per_K2_per_mol_of_atoms": 0.57, "density_g_per_cm3": 10.22, "volume_Å3_per_atom": 19.21, "magnetic_order_without_4f_moments": "none", "formation_energy_with_spin_orbit_eV_per_atom": -0.657, "band_gap_with_spin_orbit_eV": 0.0, "states_at_fermi_level_with_spin_orbit_per_eV_per_atom": 0.24, "dimensions_of_bonding": 3, "is_polar": false, "nearest_neighbours_Å": {"Si–Si": 2.35, "Au–Si": 2.57, "Pr–Si": 3.28}, "neighbours": {"Pr": "8 Si at 3.28 Å and 8 Au at 3.35 Å", "Au": "4 Si at 2.57 Å, 4 Au at 3.06 Å and 4 Pr at 3.35 Å", "Si": "1 Si at 2.35 Å, 4 Au at 2.57 Å and 4 Pr at 3.28 Å"}, "lowest_mixture_of_other_formulas": [{"formula": "Pr2Au6Si3", "space_group": "P-62m", "share_of_atoms": 0.44, "formation_energy_eV_per_atom": -0.61, "structure_is_from": "Alexandria"}, {"formula": "Pr3Au4Si4", "space_group": "Immm", "share_of_atoms": 0.44, "formation_energy_eV_per_atom": -0.819, "structure_is_from": "OQMD"}, {"formula": "Si", "share_of_atoms": 0.12}], "energy_above_that_mixture_meV_per_atom": -31}, "measured": ["Measured at an unlisted temperature: a = 4.303 Å and c = 10.190 Å (Mayer et al., Journal of the Less Common Metals, 1973; COD 1510459). The relaxed volume is 1.8% larger. In the measured cell, the relaxed fractional coordinates put every atom within 0.05 Å of its measured place.", "Measurements find no magnetic order, down to 0.4 K, by susceptibility and heat capacity, on a polycrystal (Li et al., arXiv:2109.07641, 2021). The calculation holds the 4f electrons of Pr in the core, and so leaves out their moments.", "The measured Weiss temperature is −0.7 K, from a fit above 100 K, from the magnetic susceptibility, on a polycrystal (Li et al., arXiv:2109.07641, 2021). The calculation holds the 4f electrons of Pr in the core, and so leaves out their moments.", "The measured effective moment of the f ion is 3.5 μB, fitted above 100 K, from a Curie–Weiss fit, on a polycrystal (Li et al., arXiv:2109.07641, 2021).", "Measured: band gap 0 eV (metallic, no gap).", "Measured: volume 18.87 Å³/atom (diffraction)."], "repeats": [{"of": "relaxation and ground state", "report": ["VASP relaxed PrAu₂Si₂ again in r²SCAN, from our DFT code's structure but with its own starting spins, with VASP's own PAW files and energies of the elements. Our DFT code's values are in brackets.", "It has space group I4/mmm, with a = 4.335 Å (4.329 Å), c = 10.215 Å (10.248 Å), and no atom shifted by more than 0.002 Å within the cell.", "Formation energy: −0.659 eV per atom (−0.660).", "Volume: 19.20 Å³ per atom (19.21).", "Gap: 0.00 eV (0.00).", "VASP holds the 4f electrons of Pr in the core too. The f projector that our DFT code uses there was set by agreement with VASP, so this repeat isn't wholly independent."], "run_times": {"this_calculation": ["The learned potential PET-OMat, finite-difference Hessian to precondition DFT's relaxation, 2 runs (5 atoms): 10 s each on 4 vCPUs (AMD EPYC)."]}}], "notes_on_the_results": {"notes": ["The relaxed crystal is itself among the listed phases, one from the Materials Project, and the Materials Project or the COD lists a sample in its space group.", "No lower state came from starting with parallel spins."]}, "run_times": {"relaxation_and_ground_state": ["Our DFT code, r²SCAN single point, 5 runs (5 atoms): from 5 s (400 k-points, light settings) to 9 s (128 k-points, spin-polarised) on 4 vCPUs (AMD EPYC), summing to 36 s.", "Our DFT code, r²SCAN relaxation (5 atoms, 400 k-points, 5 steps): 8 s on 4 vCPUs (AMD EPYC).", "Our DFT code, r²SCAN single point with band energies (5 atoms, 512 k-points, bands at 199 k-points): 13 s on 4 vCPUs (AMD EPYC)."]}}